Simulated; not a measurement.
{"formula": "LiUBr5", "space_group": "C2/c", "property": "magnetic ground state among collinear orders", "method": {"name": "r²SCAN+U (U = 1 eV on uranium)", "program": "dft", "known_error": "On oxides and halides of Ce and uranium we have tested it on only two measured magnets, which are too few to give its error."}, "notes": ["The moments are spins alone, and a site's is that within a sphere whose radius is about 0.4 of its atom's shortest bond.", "A label such as Br2 counts that element's sites, in the structure's order.", "The values with spin–orbit coupling rest on a further run, with no atom moved and the spins started along c. All the others leave it out. A small change in an actinide's spin doesn't show that the coupling matters little.", "The moments on uranium are the spins alone, without the orbital moment, which opposes the spin and is usually as large or larger. The real moments on uranium, and their order, may be quite different, or they may vanish.", "In our tests on UO₂, CeO₂ and CeF₃, the gap in r²SCAN+U was about 1 to 3 eV too narrow (against the measured gaps in Chen and Kaltsoyannis, J. Phys. Chem. C 126, 11426, 2022; Lukens et al., Chemical Science, 2023; and Itoh et al., Journal of Luminescence, 2009).", "With spin–orbit coupling a gap in r²SCAN+U is usually too narrow, so it needn't be nearer the real one than the gap without."], "caution": "Some of these results are doubtful; see the notes after them.", "structure": {"cell": {"a": 10.873, "b": 10.058, "c": 10.671, "beta": 117.99}, "sites": [["Li", "4e", 0, 0.1345, 0.25], ["U", "4c", 0.25, 0.25, 0], ["Br", "4e", 0, 0.6714, 0.25], ["Br", "8f", 0.1187, 0.3026, 0.1608], ["Br", "8f", 0.1687, 0.0125, 0.4713]], "relaxed_in": "r²SCAN+U (U = 1 eV on uranium)", "starting_structure": "a calculated one from the Alexandria database"}, "values": {"magnetic_order": "ferromagnetic", "kind_of_order_is_decided_in_this_method": false, "net_moment_μB_per_formula_unit": 2.0, "magnetisation_T": 0.09, "site_moments_μB": {"U": 1.96, "Br2": -0.03}, "with_spin_orbit": {"sizes_of_spin_moments_μB": {"U": 1.84}, "net_spin_moment_μB_per_formula_unit": 1.9}, "without_it_on_the_same_k_points": {"sizes_of_spin_moments_μB": {"U": 1.96}, "net_spin_moment_μB_per_formula_unit": 2.0}, "list_of_orders": [{"order": "spins opposed in none of the U–U pairs at 5.55 Å, all at 7.33 Å and all at 7.41 Å", "energy_meV_per_magnetic_atom": -0.1}, {"order": "parallel spins", "energy_meV_per_magnetic_atom": 0}, {"order": "spins opposed in half of the U–U pairs at 5.55 Å, half at 7.33 Å and all at 7.41 Å", "energy_meV_per_magnetic_atom": 0.2}, {"order": "spins opposed in half of the U–U pairs at 5.55 Å, half at 7.33 Å and none at 7.41 Å", "energy_meV_per_magnetic_atom": 0.3}, {"order": "spins opposed in all of the U–U pairs at 5.55 Å, all at 7.33 Å and none at 7.41 Å", "energy_meV_per_magnetic_atom": 0.5}]}, "ground_state": {"method": "r²SCAN+U", "program": "dft", "energy_above_hull_meV_per_atom": 42}, "notes_on_the_results": {"notes": ["By their coarse meshes of k-points, the list's energies can be several meV off.", "The lowest orders that were compared lie within 1 meV per magnetic atom of each other, so in this method the crystal would order only below about 10 K, if at all, unless other pairs of spins couple more strongly.", "The magnetic order is undecided, since the lowest states are too close to rank with confidence. One of them has opposed spins and no net moment, and the values are for another. The pairs that Br bridges at over 140° are U–Br–U at 5.55 Å (148°).", "No state is clearly lower than this one, of those found from seven collinear starts. The list's distances and energies, per U, are from rougher runs with fewer k-points, on the structure relaxed from parallel spins. With the full k-points, and relaxed only where that promised a gain, the best other state lies 0.1 meV per U lower. That is so slight that parallel spins are shown by convention. In the rougher runs, an opposed order at +0.5 meV per U has a gap in r²SCAN+U that is 0.16 eV wider than parallel spins'. The list leaves out further states, from +0.5 up.", "The electrons with a U may settle in several states, and this is the lowest that a search found in this cell."]}}